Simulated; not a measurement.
{"formula": "La2Pd3InSn4", "space_group": "P-4m2", "property": "plasma frequency and Fermi velocity", "method": {"name": "r²SCAN", "program": "The DFT code and BoltzTraP2 26.3.1", "known_error": "In our tests on 28 metals, its plasma frequencies missed the measured ones by 13% in the median and were mostly too high, most of all in the magnets Fe and FeSn, at 1.7 and 2.6 times the measured."}, "notes": ["BoltzTraP2 interpolated the bands from 234 irreducible k-points. The sums over the Fermi surface are at 300 K, without spin–orbit coupling. The plasma frequency is Drude's, unscreened. All electrons are taken to have one mean free path λ, which isn't calculated. Correlations that make electrons heavier are left out."], "structure": {"cell": {"a": 4.539, "c": 11.472}, "sites": [["La", "2g", 0, 0.5, 0.2583], ["Pd", "1a", 0, 0, 0], ["Pd", "2g", 0, 0.5, 0.6266], ["In", "1b", 0.5, 0.5, 0], ["Sn", "1c", 0.5, 0.5, 0.5], ["Sn", "1d", 0, 0, 0.5], ["Sn", "2g", 0, 0.5, 0.8532]], "relaxed_in": "r²SCAN", "starting_structure": "a calculated one from the Alexandria database"}, "values": {"plasma_frequency_eV": 4.04, "rms_fermi_velocity_1e5_m_per_s": 6.31, "resistivity_times_mean_free_path_1e-16_ohm_m2": 20.2, "lowest_plasma_frequency_eV": 2.71, "highest_plasma_frequency_eV": 4.56, "resistivity_times_mean_free_path_along_best_axis_1e-16_ohm_m2": 16.2, "resistivity_times_mean_free_path_along_worst_axis_1e-16_ohm_m2": 39.7}, "ground_state": {"method": "r²SCAN", "program": "dft", "energy_above_hull_meV_per_atom": 27, "magnetic_order": "none"}, "notes_on_the_results": {"notes": ["The plasma frequency is 4.56 eV in the ab plane and 2.71 along c, with a root mean square of 4.04. On their own k-mesh, these sums have 0.37 states per eV and atom at the Fermi level.", "The resistivity times λ is 16.2 × 10⁻¹⁶ Ω m² in the ab plane and 39.7 along c, with a harmonic mean of 20.2."]}, "run_times": {"this_property": ["r²SCAN single point with band energies (10 atoms, 196 k-points, bands at 42 k-points): 23 s on 4 vCPUs (AMD EPYC).", "r²SCAN single point with band energies, 4 runs (10 atoms, 196 k-points): from 15 s (bands at 93 k-points) to 42 s (bands at 320 k-points) on 16 vCPUs (AMD EPYC), summing to 1.9 min.", "BoltzTraP2, band interpolation and Boltzmann transport, 3 runs (10 atoms, 5 bands): from 5 s (42 irreducible k-points) to 6 s (234 irreducible k-points) on 4 vCPUs (AMD EPYC), summing to 16 s.", "Together these used 33 vCPU-minutes."]}}